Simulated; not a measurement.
{"formula": "RaCoCl4", "space_group": "I4_1/amd", "property": "effective masses", "method": {"name": "r²SCAN+U+rVV10 without spin–orbit coupling or phonons, as the bare bands' conductivity masses, averaged over each edge's carriers at 300 K", "program": "The DFT code and BoltzTraP2 26.3.1"}, "notes": ["A carrier's mass is the harmonic mean over directions.", "The distance to the next band is the least at one k-point, among the states within 0.1 eV of the edge.", "Spin–orbit coupling on its heavy atoms can change the masses markedly.", "The moments are held in their order, which a real crystal may have lost at 300 K. Another order, even of nearly the same energy, can halve or double a heavy mass.", "Values are capped at 50 mₑ. A heavier mass is only rough, and the interpolation's noise can make it far too light.", "These masses can depend strongly on the U, and with the same U two codes differed by a quarter in one of our tests. Real carriers in such a crystal may hop as small polarons, which are left out.", "Coordinates of k are in the reciprocal axes of the conventional cell.", "The remaining notes are on the crystal's structure and ground state.", "Nearly all the compounds of Ra from which the hull is built are copies of like elements' compounds, so a missing competing phase is likelier than usual.", "In our tests on five chlorides and bromides, the gap in r²SCAN with a U was up to 1.5 eV too narrow.", "r²SCAN+U+rVV10 can choose the wrong magnetic order, or give one to a crystal that really has none."], "caution": "Some of these results are doubtful; see the notes after them.", "values": {"electron_mass_mₑ": 31, "electron_masses_by_direction_mₑ": {"in the ab plane": 24, "along c": "over 50"}, "electron_density_of_states_mass_mₑ": 24, "effective_density_of_conduction_states_at_300_K_per_cm3": 3e+21, "conduction_bottom_at": "zone-boundary point k = (0.5, 0.5, 0)", "distance_to_the_next_conduction_band_of_its_spin_eV": 0.0, "hole_mass_mₑ": 7.6, "hole_masses_by_direction_mₑ": {"in the ab plane": 17, "along c": 3.6}, "hole_density_of_states_mass_mₑ": 8.4, "effective_density_of_valence_states_at_300_K_per_cm3": 6.1e+20, "valence_top_at": "zone-boundary point k = (0.5, 0.5, 0.5)", "distance_to_the_next_valence_band_of_its_spin_eV": 0.0}, "structure": {"origin_choice": 2, "cell": {"a": 9.776, "c": 8.314}, "sites": [["Ra", "4a", 0, 0.75, 0.125], ["Co", "4b", 0, 0.25, 0.375], ["Cl", "16h", 0, 0.069, 0.2032]], "relaxed_in": "r²SCAN+U+rVV10 (U = 2.3 eV on Co)", "starting_structure": "a guess, made by putting other elements into another crystal's structure, with its cell estimated from like compounds, by learned potentials and a fit to DFT's volumes"}, "ground_state": {"method": "r²SCAN+U+rVV10", "program": "dft", "energy_above_hull_meV_per_atom": 67, "magnetic_order": "antiferromagnetic"}, "notes_on_the_results": {"notes": ["Electrons, whose edge lies at the zone-boundary point k = (0.5, 0.5, 0): 23.6 mₑ in the ab plane and 78 along c, with a harmonic mean of 30.8. Their density-of-states mass, with all bands and valleys, is 24.0 mₑ. At the edge's own wavevector, the next band of its spin lies 0.02 eV higher. Among the states within 0.1 eV of the edge, that vertical distance falls to zero."], "on_the_method": {"known_error": "We have no test on magnets or on bands as narrow as its electrons' and holes', whose masses depend strongly on the functional and the U, and whose real carriers often hop as small polarons."}}, "run_times": {"this_property": ["r²SCAN+U+rVV10 single point with band energies, 4 runs (12 atoms, 5×5×5 k-mesh, spin-polarised): from 54 s (bands at 18 k-points) to 5.4 min (bands at 320 k-points) on 16 vCPUs, summing to 11 min.", "BoltzTraP2, band interpolation and Boltzmann transport (12 atoms, 14 bands, 102 irreducible k-points): 4 s on 4 vCPUs (AMD EPYC).", "Together these used 2.8 vCPU-hours."]}}